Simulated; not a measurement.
{"formula": "Pd2Sc2O7", "space_group": "Fd-3m", "property": "lattice thermal conductivity", "of": {"temperature_K": 300}, "method": {"name": "the phonons' Boltzmann equation with three-phonon, four-phonon and isotope scattering, and wave-like tunnelling between branches, on forces from r²SCAN", "program": "The DFT code, phono3py 4.13 and FourPhonon 1.3, with our own scripts for the force constants", "known_error": "In our test of r²SCAN near 300 K on 44 crystals that are bonded in three dimensions, it lay typically 13% above single crystals' measured values and 50% above polycrystals', and one in ten was off by a factor of 2."}, "notes": ["The conductivity is a mean over directions, for the perfect lattice as it is at 0 K, whether or not that survives to this temperature.", "The force constants were fitted to the forces in 32 randomly displaced supercells, with Born charges found by perturbation theory with r²SCAN.", "The strongest bonds set the cubic forces' share, which says little of a loosely held atom.", "The carriers' medians are weighted by the heat that each mode carries, and that of the free path needn't be the product of the other two. These medians follow whichever modes still carry the heat, so more scattering can raise them.", "Branches are counted from the lowest at each wavevector.", "The phonons' mesh has 343 wavevectors, and a listed mode's share of the heat is that of all its equivalent wavevectors together. The modes nearest Γ also stand for the longer waves that the mesh misses, so their shares, and those of the lowest frequencies, depend on the mesh.", "Tunnelling between branches is in the conductivity, and is left out of the shares of the heat and of the medians.", "The crystal is taken as perfectly ordered, and any mixing of its elements on one kind of site, as in a solid solution, would usually lower the conductivity, and greatly if their masses differ widely.", "An element's sites are numbered in the order in which the structure lists them.", "Wavevectors q are in the reciprocal axes of the conventional cell.", "The remaining notes are on the crystal's structure and ground state.", "In our tests on compounds of Rh, Ir, Pd, Pt or Au with oxygen or a halogen, the gap in r²SCAN was typically 30 to 50% narrower than HSE06's, which may itself be too wide."], "values": {"conductivity_W_per_m_K": 13, "isotopically_pure_conductivity_W_per_m_K": 13, "conductivity_in_100_nm_grains_W_per_m_K": 6.2, "frequency_below_which_heat_is_carried_in_100_nm_grains_cm-1": {"50%": 99, "90%": 250}, "percent_of_heat_by_the_lowest_three_branches_in_100_nm_grains": 71, "lattice_thermal_diffusivity_mm2_per_s": 4.7, "isochoric_heat_capacity_MJ_per_m3_K": 2.83, "heat_carriers": {"median_free_path_nm": 130, "median_speed_km_per_s": 4.4, "median_lifetime_ps": 21, "percent_of_heat_capacity_that_carries_half_the_heat": 0.32}, "frequency_below_which_heat_is_carried_cm-1": {"50%": 65, "90%": 159}, "percent_of_heat_by_frequency_cm-1": {"0 to 50": 31, "50 to 75": 29, "75 to 100": 14, "100 to 125": 11, "125 to 150": 3, "150 to 175": 3, "175 to 200": 2, "200 to 225": 1, "225 to 250": 1, "over 250": 5}, "percent_of_heat_by_branch": {"1": 26, "2": 40, "3": 20, "4": 1, "5": 1, "6": 1, "7 to 66": 10}, "modes_that_carry_the_most_heat": [{"branch": 1, "at": "q = (1/7, 1/7, 1/7)", "equivalent_wavevectors": 8, "frequency_cm-1": 38, "speed_km_per_s": 4.4, "lifetime_ps": 110, "percent_of_heat": 12.8}, {"branch": 2, "at": "q = (1/7, 1/7, 1/7)", "equivalent_wavevectors": 8, "frequency_cm-1": 38, "speed_km_per_s": 4.4, "lifetime_ps": 110, "percent_of_heat": 12.8}, {"branch": 2, "at": "q = (2/7, 2/7, 0)", "equivalent_wavevectors": 12, "frequency_cm-1": 63, "speed_km_per_s": 4.4, "lifetime_ps": 79, "percent_of_heat": 10.5}, {"branch": 3, "at": "q = (1/7, 1/7, 1/7)", "equivalent_wavevectors": 8, "frequency_cm-1": 65, "speed_km_per_s": 7.6, "lifetime_ps": 19, "percent_of_heat": 6.4}, {"branch": 3, "at": "q = (2/7, 0, 0)", "equivalent_wavevectors": 6, "frequency_cm-1": 78, "speed_km_per_s": 7.8, "lifetime_ps": 23, "percent_of_heat": 5.7}, {"branch": 3, "at": "q = (3/7, 1/7, 1/7)", "equivalent_wavevectors": 24, "frequency_cm-1": 124, "speed_km_per_s": 7.1, "lifetime_ps": 7.1, "percent_of_heat": 4.3}, {"branch": 2, "at": "q = (3/7, 3/7, 1/7)", "equivalent_wavevectors": 24, "frequency_cm-1": 94, "speed_km_per_s": 4.1, "lifetime_ps": 21, "percent_of_heat": 3.8}, {"branch": 2, "at": "q = (3/7, 1/7, 1/7)", "equivalent_wavevectors": 24, "frequency_cm-1": 69, "speed_km_per_s": 4.1, "lifetime_ps": 17, "percent_of_heat": 3.6}], "heat_capacity_weighted_anharmonic_linewidth_percent_of_frequency": 2.1, "cubic_forces_at_classical_thermal_displacements_percent_of_harmonic": 12, "four_phonon_percent_of_heat_carrying_phonons_scattering": 6, "tunnelling_percent_of_conductivity": 5}, "structure": {"origin_choice": 2, "cell": {"a": 9.809}, "sites": [["Pd", "16c", 0, 0, 0], ["Sc", "16d", 0.5, 0.5, 0.5], ["O", "8b", 0.375, 0.375, 0.375], ["O", "48f", 0.3468, 0.125, 0.125]], "relaxed_in": "r²SCAN", "starting_structure": "a calculated one from the Alexandria database"}, "ground_state": {"method": "r²SCAN", "program": "dft", "energy_above_hull_meV_per_atom": 0, "magnetic_order": "none"}, "notes_on_the_results": {"notes": ["The conductivity would be 7% higher without four-phonon scattering, and unchanged in the relaxation-time approximation.", "Our own correction for the longest sound waves, which phono3py's mesh samples poorly, gives 21% of the conductivity.", "The grains' walls are taken to scatter every phonon. The conductivity in grains includes 0.65 W/(m K) of tunnelling, which was calculated again with the walls' scattering added to the modes' widths.", "Tunnelling isn't calculated again for the mean values without four-phonon scattering and with one isotope of each element, but is held at 0.66 W/(m K).", "By the fitted force constants, the lowest optical mode at Γ is 136 cm⁻¹, with 99% of its kinetic energy on Sc; and the lowest mode of the waves that double the cell, at X, is 117 cm⁻¹, with 38% of its kinetic energy on Pd, 36% on O (33% on O2) and 26% on Sc. A mode can be low because its atoms are heavy, so these shares needn't show which atom is held most loosely.", "A separate calculation of its harmonic spectrum, by frozen waves, found no imaginary mode at its own wavevectors."]}, "run_times": {"this_property": ["Drawing of randomly displaced supercells: 1 s on 4 vCPUs (AMD EPYC).", "r²SCAN single point, 36 runs: from 11 s (66 atoms, 9 k-points) to 42 s (110 atoms, 12 k-points) on 16 vCPUs, summing to 15 min.", "r²SCAN DFPT permittivity and Born charges with their ground state (22 atoms, 4×4×4 k-mesh, further k-points of its own for the field's response): 11 s on 16 vCPUs (AMD EPYC).", "phono3py and FourPhonon, phonon Boltzmann transport with three-phonon scattering and randomly sampled four-phonon processes, after a fit of force constants to given forces (22 atoms, 343 three-phonon q-points): 66 s on 16 vCPUs (Intel Xeon).", "Together these used 4.3 vCPU-hours."]}}